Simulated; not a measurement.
{"formula": "Sc3Ag4Si4", "space_group": "Immm", "property": "optical response and colour of a metal", "method": {"name": "r²SCAN", "program": "dft", "known_error": "In our tests on 21 metals, its reflectance near 633 nm missed the measured one by 4 percentage points in the median, but by 19 to 28 in copper, TiN and AuAl₂, and in an earlier test by 38 in VN."}, "notes": ["The spectrum is that of independent particles, without local fields or spin–orbit coupling. The free electrons' damping isn't calculated, but taken as 0.1 eV. The transitions between bands are smeared by 0.1 eV, and their lifetimes, which would smooth peaks and dips, are left out.", "A reflectance is a flat surface's at normal incidence, and the colour is that of its mirror reflection in daylight. They and ε are means over polarisations. The film is free-standing and has that mean ε, and the sunlight is AM1.5G. The sphere is far smaller than the wavelength, and a value for a range is a mean over photon energy.", "r²SCAN puts the filled d bands of Ag too high, so any transitions from them begin too low, in a true metal by some tenths of an eV.", "The lowest plasmon is taken as the first energy at which ε₁ rises through zero with an ε₂ under 2, or under 5 if that zero is sharp. The strongest peak of energy loss can lie far higher. Over 8 eV ε₁ often grazes zero, so the plasmon can be many eV wide, and another zero could have counted. Its energy hasn't been tested against measurement."], "structure": {"cell": {"a": 4.097, "b": 6.918, "c": 13.629}, "sites": [["Sc", "2a", 0, 0, 0], ["Sc", "4j", 0.5, 0, 0.3775], ["Ag", "8l", 0, 0.2996, 0.3302], ["Si", "4h", 0, 0.1739, 0.5], ["Si", "4i", 0, 0, 0.2164]], "relaxed_in": "r²SCAN", "starting_structure": "a guess, made by putting other elements into another crystal's structure, and relaxing or resizing it with learned potentials"}, "values": {"unscreened_plasma_energy_of_free_electrons_eV": 2.87, "least_unscreened_plasma_energy_over_polarisations_eV": 1.97, "polarisation_of_plasmon_and_onset": "along a", "lowest_plasmon_eV": 14.46, "interband_onset_eV": null, "reflectance_percent": {"450 nm": 49, "550 nm": 52, "633 nm": 52, "650 nm": 51}, "permittivity_at_633_nm": {"ε1": 8.5, "ε2": 24}, "interband_ε2": {"0.5 eV": 31, "0.75 eV": 21, "1 eV": 19, "1.25 eV": 18, "1.5 eV": 19, "2 eV": 24, "3 eV": 16, "5 eV": 8.3}, "colour_CIELAB": {"L*": 77, "a*": 1, "b*": 2, "C*": 3}, "sunlight_absorbed_by_an_opaque_piece_percent": 49, "daylight_through_a_10_nm_film_percent": 21, "width_of_hyperbolic_range_eV": 0.0, "absorption_of_a_small_sphere_in_water_um2_per_um3": {"400 to 700 nm": 13, "700 to 1350 nm": 4.8}, "mean_interband_ε2_from_800_to_2500_nm": 20}, "ground_state": {"method": "r²SCAN", "program": "dft", "energy_above_hull_meV_per_atom": 73, "magnetic_order": "none"}, "notes_on_the_results": {"notes": ["The free electrons' plasma energy is 2.87 eV (3.6 along a, 2.8 along b and 2.0 along c). The plasmon is given for light polarised along a, where the crystal conducts best. That polarisation's ε₁ first rises through zero at 1.01 eV, but with an ε₂ of 14 that is too damped to count as a plasmon. The lowest zero that is sharp, or has little loss, is the plasmon at 14.46 eV.", "Up to 8 eV, the mean ε₂ of the transitions between bands has a local peak of 24 at 2.0 eV. For light polarised along a, the ε₂ of the transitions between bands is already over 1 at 0.3 eV, the lowest energy that is looked at, so no onset is given. A clear window, in which it stays under 1 just above the plasmon, is looked for only where the plasmon lies under 5 eV.", "At 633 nm, depending on the polarisation, it reflects 50% along a, 52% along b and 54% along c, a contrast of 4 points.", "The absorption of a small sphere of it in water has no strong, clear peak between 0.5 and 5 eV, but rises to 61 μm² per μm³ by 5 eV. The sphere's plasmon needs ε₁ near −3.5 and a small ε₂.", "From 2.72 eV to 3.62 eV, ε₁ is negative for one polarisation and positive for another, and that is the widest of several such stretches. But to count as hyperbolic it has to be larger in size than ε₂ in both, and no such range is 0.05 eV wide. Within that stretch it comes nearest at 2.99 eV, where ε is 2.5 + 15i along a, −2.6 + 16i along b and 1.2 + 16i along c."]}, "run_times": {"this_property": ["r²SCAN single point with independent-particle optics (11 atoms, 432 k-points, 136 bands, k·p interpolation between the k-points): 2.2 min on 4 vCPUs (Intel Xeon)."]}}